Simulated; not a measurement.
{"step": "SiH3N(CH3)2* → N(CH3)2* + SiH3*", "covered_by": "Si*, 3 in the cell, or 2.6 a nm²", "face": "NiSi(111)", "about": "Part of a network of reactions for the thermal atomic layer deposition of NiSi on itself. The slab was cut from the crystal at rev-vdW-DF2's lattice (a = 5.156, b = 3.364, c = 5.600 Å), and is 8.2 Å thick, with its lowest 57% of atoms held and Ni and Si outermost. In rev-vdW-DF2 it had the lowest surface energy, by only 1 to 3%, of 39 endings of 9 low-index faces that aren't polar, each in its smallest cell, at chemical potentials midway between those of the film's equilibria with its two neighbouring solids. In rev-vdW-DF2's tests of this slab with Cl, CO and an adatom, a finer k-mesh than the energies' moved an energy of adsorption by up to 0.01 eV (0.8%), a wider cell (where the site was the same) by 0.009 eV (0.7%), and more held layers by 0.03 eV (2.3%), where the percentages are of those energies' mean size.", "method": "Plane-wave PAW DFT in our DFT code. rev-vdW-DF2 made the structures and vibrations, from starts that learned potentials proposed, and r²SCAN+rVV10, optB88-vdW and RPBE are single points on those structures. optB88-vdW is close kin to rev-vdW-DF2, so their agreement shows little. RPBE has no dispersion, so it binds large fragments too weakly, to the slab and to each other. A star marks what is adsorbed. Energies are electronic, with no zero-point energy unless they say so. PET-MAD ran with D3 dispersion. The slab is Ni42Si48, with its lowest 51 atoms held, in a cell of 1.16 nm² by 25 Å, with a dipole correction. Its k-mesh is 2×2 shifted for structures and 3×3 shifted for energies, which are extrapolated from a Gaussian smearing of 0.2 eV. Each energy had a search for lower electronic states. rev-vdW-DF2's also tested for a magnet, and the other methods have spin only where it found one. In a bond or a structure the slab's atoms are marked (s) and the layer's (l), and z is from the slab's highest atom under the layer alone. Atoms count as bonded within 1.22 times the sum of their covalent radii plus 0.1 Å, and hollows of different stacking aren't told apart. Wavenumbers are with the slab held still, so by the reduced mass the stretch of a bond to one of its atoms is too low, by up to about half where that atom is much the lighter. The layer is held still too, so the stretch of a heavy atom's bond to one of its light atoms can be several times too low. The layer serves as the surface. Its atoms stay near their places in the lowest arrangement found in which all touch the slab, and none of the slab's moves by over about 1.8 Å. Each energy is taken against that layer alone. Whatever the equation names is added to the whole layer. Whether such a layer would form, or last at a process's temperature, isn't tested here. Each reactant and product is at its lowest found, in a cell of its own with the whole layer. But SiH3N(CH3)2* was sought by landing the free molecule, so a lower form may lie behind a barrier. A path may pass through such a form, and the values still count from the given one.", "the_layer_alone_in_rev-vdW-DF2": {"copies_by_their_bonds": {"Si to 2 Ni and 3 Si": 3}}, "search": "The learned potential PET-MAD began 18 scans and 40 guesses with the bonds half made, and refined the lowest. DFT tried 3 of its lowest paths, and a lower one may exist. Moves between sites are taken to be faster than the step.", "known_errors": ["Against 15 barriers of small molecules on Ru, Rh, Ir and NiAl, derived from measurements (three are those of functionals that match molecular beams, one of them RPBE), the mean absolute error was 0.41 eV (46% of the mean size) in rev-vdW-DF2, 0.50 (55%) in r²SCAN+rVV10, 0.35 (39%) in optB88-vdW and 0.16 (18%) in RPBE. On average rev-vdW-DF2 put the 7 from the gas 0.56 eV (77%) too low, the 5 splittings on the surface 0.29 eV (31%) too low and the 3 recombinations 0.28 eV (22%) too high. In rev-vdW-DF2, 29 differences between them of over 0.2 eV (0.87 on average) were 58% off, and 86% had the right sign. So rev-vdW-DF2 missed our pass mark (0.2 eV and 25%, with differences under 50% off and 85% right in sign). RPBE met it. Trends between faces are barely tested. No measured case had a halogen, a precursor or a large ligand, or was on Mo or a silicide.", "That check is of clean faces. Among spectators only two values were checked, water's binding among O on Ru and CO's barrier to burning among O on Rh (with 0.44 of a layer, against the measured 0.5), and the mean absolute error was 0.18 eV (20% of the mean size) in rev-vdW-DF2, 0.33 (37%) in r²SCAN+rVV10, 0.18 (21%) in optB88-vdW and 0.27 (30%) in RPBE. These are too few for a pass.", "A lower arrangement may exist. A fragment that is no step's reactant has seldom had such a start.", "Of 161 random states and tops on covered faces, a search twice as long from another seed found one lower by over 0.1 eV for 29 (18%), by 1.12 eV at most, and only a higher one for 25. It found one for 1 of the 2 that had none.", "In 14 random cases with no spin in the narrower cells, VASP's r²SCAN+rVV10 gave the saddles' heights over their two ends within 0.008 eV of this program's on average (1.0% of their mean size), and 0.04 eV at worst."], "outcome": "The top is a saddle that was converged on DFT's forces, with a negative curvature along its mode. DFT relaxations from its two sides gave the structures before and after it. Those could stop at 0.05 eV/Å, so either may be a shelf and no true minimum.", "top_above_the_reactants_eV": {"covered": {"rev-vdW-DF2": 0.37, "r²SCAN+rVV10": 0.35, "optB88-vdW": 0.4, "RPBE": 0.4, "range": "0.05 eV, 13% of their mean size (0.05 eV without RPBE)"}, "clean": {"r²SCAN+rVV10": -0.22, "optB88-vdW": -0.04, "RPBE": -0.11}}, "top_above_the_free_molecule_eV": {"covered": {"rev-vdW-DF2": -0.53, "r²SCAN+rVV10": -0.66, "optB88-vdW": -0.54, "RPBE": 0.5, "range": "1.16 eV, 208% of their mean size (0.13 eV without RPBE)", "signs": "differ, but only by RPBE's"}, "clean": {"rev-vdW-DF2": -1.34, "r²SCAN+rVV10": -1.62, "optB88-vdW": -1.28, "RPBE": -0.19}}, "rise_of_the_top_from_the_clean_face_eV": {"rev-vdW-DF2": 0.81, "r²SCAN+rVV10": 0.96, "optB88-vdW": 0.74, "RPBE": 0.69, "range": "0.27 eV, 34% of their mean size (0.22 eV without RPBE)", "signs": "agree"}, "rates": {"about": "By transition-state theory, at kT/h over the highest in free energy of the top and the two sides, with no tunnelling, diffusion or count of equivalent paths. Where two fragments meet, a constant is per site, and is to be multiplied by both coverages. The adsorbate's atoms vibrate harmonically on a rigid slab, with imaginary modes and those under 50 cm⁻¹ raised to that, which understates the entropy of what is loosely bound. They leave out the layer's own vibrations and the entropy of its arrangements. The products apart have no energy here, so no rise to them is counted.", "°C": [200, 300, 400], "forward": {"rev-vdW-DF2_zero_point_change_to_the_top_eV": -0.04, "rev-vdW-DF2_prefactor_over_the_top_at_300_°C_per_s": "2.6e+12", "log10_rate_constant_per_s": {"rev-vdW-DF2": [8.9, 9.5, 10.0], "r²SCAN+rVV10": [9.1, 9.7, 10.1], "optB88-vdW": [8.5, 9.2, 9.7], "RPBE": [8.6, 9.2, 9.7], "range": [0.6, 0.5, 0.4], "range_without_RPBE": [0.6, 0.5, 0.4]}}, "from_the_gas": {"about": "Of an ideal gas that is trapped at every collision, and then either leaves or takes this step, on 15 sites a nm².", "collisions_per_site_and_s_at_10_Pa": [9300.0, 8500.0, 7800.0], "log10_chance_per_collision": {"rev-vdW-DF2": [-0.5, -1.2, -1.8], "r²SCAN+rVV10": [0.0, -0.3, -0.8], "optB88-vdW": [-0.5, -1.2, -1.7], "RPBE": [-11.4, -10.3, -9.5], "range": [11.4, 10.0, 8.7], "range_without_RPBE": [0.5, 0.9, 1.0]}}}, "in_rev-vdW-DF2": {"apart": {"SiH3N(CH3)2*": "N to 1 Si", "SiH3*": "Si to 1 Si"}, "along_the_path": {"before": {"eV_against_the_top_on_the_structures_mesh": -0.36, "parting_N5–Si10_Å": 1.84, "bonded": "N to 1 Si"}, "top": {"eV_against_the_top_on_the_structures_mesh": 0.0, "parting_N5–Si10_Å": 2.02, "bonded": "N to 1 Si; Si to 1 Si"}, "after": {"eV_against_the_top_on_the_structures_mesh": -0.53, "parting_N5–Si10_Å": 3.1, "bonded": "N to 1 Si; Si to 1 Si"}}, "at_the_top": {"bonds_to_the_slab_Å": {"N5–Si(l)": [1.88], "Si10–Si(s)": [2.7]}, "own_bonds_Å": {"C1–N5": 1.49, "N5–C6": 1.49, "N5–Si10": 2.02, "Si10–H11": 1.52, "Si10–H12": 1.51, "Si10–H13": 1.49}, "bader_charge_e": -0.3, "bader_charges_e": {"C1": 0.27, "N5": -1.47, "C6": 0.27, "Si10": 2.39}, "work_function_eV": {"the_layer_alone": 4.85, "with_it": 4.24}, "wavenumbers_cm-1": "207i 54 85 93 207 214 223 244 270 279 305 431 483 534 709 859 863 877 995 1064 1067 1092 1147 1199 1377 1403 1418 1428 1439 1446 1968 2032 2161 2920 2930 2997 3001 3009 3028", "structure_Å": "C1 0.00 0.00 3.01; H2 -0.86 0.66 2.83; H3 -0.27 -1.02 2.71; H4 0.26 0.01 4.08; N5 1.18 0.47 2.23; C6 1.47 1.88 2.59; H7 1.64 1.95 3.68; H8 0.63 2.53 2.31; H9 2.38 2.22 2.07; Si10 2.75 -0.72 2.69; H11 4.25 -0.94 2.62; H12 2.68 -0.09 4.07; H13 2.06 -2.04 2.74; Si(l) 0.97 0.16 0.38; Si(s) 3.23 -0.66 0.04"}}, "notes": ["SiH3N(CH3)2* is taken as it lands from the gas, with no full bond from its Si to the slab. A form with one may be much lower, and may be the one in which it lands on another face.", "Where a top lies below the reactants or the products, the barrier is only the rise to the higher of those.", "In RPBE the reactant lies above the free molecule at this structure, so barriers and rates from that state mean little there."], "doubts": ["Some of these results are doubtful; see the notes after them."], "notes_on_the_results": {"doubts": ["In rev-vdW-DF2 1 of 5 starts of SiH3N(CH3)2* on the clean face didn't stay as they were. The lowest of those became SiH2N(CH3)2* + H*, 0.48 eV below the given state, which may be short-lived.", "On PET-MAD 13 of 112 starts of SiH3N(CH3)2* on the clean face broke up, so it may split as it lands. Its state is only the lowest that stayed whole."]}, "run_times": ["a search for a fragment's layers with the learned potential PET-MAD (111 atoms): 1,681 s on 16 vCPUs (AMD EPYC).", "anneals by molecular dynamics, and relaxations with a learned potential, and not DFT (93 atoms): 109 s on one shared H100.", "relaxations with a learned potential, and not DFT (93 atoms): 1 s on one shared H100.", "rev-vdW-DF2 relaxation of a slab in our DFT code, 2 runs (93 atoms): 56 to 58 s each on 16 vCPUs (AMD EPYC).", "rev-vdW-DF2 single point on a slab in our DFT code, with a search for lower electronic states, 3 runs (93 to 106 atoms): 19 to 351 s each on 16 vCPUs (AMD EPYC).", "a search for a fragment's poses with the learned potential PET-MAD (106 atoms): 709 s on 16 vCPUs (AMD EPYC).", "a search for a step's saddles with the learned potential PET-MAD (106 atoms): 1,285 s on 16 vCPUs (AMD EPYC).", "rev-vdW-DF2 search for a saddle and its ends in our DFT code, with the learned potential PET-MAD choosing the steps (106 atoms): 1,033 s on 16 vCPUs (Intel Xeon).", "r²SCAN+rVV10 single point on a slab in our DFT code, with a search for lower electronic states, 2 runs (93 to 106 atoms): 116 to 325 s each on 16 vCPUs (AMD EPYC, Intel Xeon).", "optB88-vdW single point on a slab in our DFT code, with a search for lower electronic states, 2 runs (93 to 106 atoms): 39 to 90 s each on 16 vCPUs (AMD EPYC, Intel Xeon).", "RPBE single point on a slab in our DFT code, with a search for lower electronic states, 2 runs (93 to 106 atoms): 33 to 47 s each on 16 vCPUs (AMD EPYC).", "rev-vdW-DF2 force constants of an adsorbate by finite differences in our DFT code, 3 runs (106 atoms): 417 to 2,043 s each on 16 vCPUs (AMD EPYC, Intel Xeon)."]}